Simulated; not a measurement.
{"formula": "BiZn2VO6", "space_group": "P-1", "property": "point defect", "of": {"defect": "Li on Zn's site", "site": ["Zn", "2i", 0.2792, 0.3876, 0.6719]}, "method": {"name": "r²SCAN supercell at one k-point, searched from several starting structures in PBEsol, corrected for its size, and set against HSE06's band edges", "program": "VASP 6.6.1, with our DFT code for the band edges and the permittivity, and pydefect 0.10.1 for the correction", "known_error": "Twenty-four acceptors' levels were 0.26 eV from measured ones on average, and mostly too deep, and localised holes were up to 0.8 eV too deep; formation energies were 0.5 eV off for Schottky and Frenkel pairs, nearly all in halides, and a like calculation of neutral oxygen vacancies was 0.8 eV off."}, "notes": ["This Li has no valence electron left to give once the defect's charge is −1, so at +1 the further holes are on the host's atoms. Only the nearest neighbours are listed, so longer bonds may be left out. In such a compound of Bi and V, HSE06's gap may be too wide as well as too narrow, and the levels' depths err with it. The edges' error also passes into the formation energies of charged states, and of those with a shallow or localised carrier."], "caution": "Some of these results are doubtful; see the notes after them.", "values": {"host_band_gap_eV": 4.05, "stable_charges": [1, 0, -1], "transition_levels": [{"charges": "+1/0", "above_valence_band_eV": null, "below_conduction_band_eV": null}, {"charges": "0/-1", "above_valence_band_eV": 0.97, "below_conduction_band_eV": 3.07, "kind": "hole localised at the defect"}], "formation_energy_with_fermi_level_at_valence_band_top_eV": {"+1": 1.39, "0": 1.59, "-1": 2.56}, "formation_energy_with_fermi_level_in_mid_gap_eV": 0.54, "growth_for_these_energies": {"favours_the_defect": "most", "chemical_potentials_from_elements_at_0_K_eV": {"Li": -3.12, "Zn": -2.17}, "in_equilibrium_with": ["O₂ gas at 1000 K and 1 bar", "solid ZnO from the Materials Project", "solid BiVO₄ from the Materials Project", "solid Bi₄V₂O₁₁ from the Materials Project", "solid Li₃VO₄ from the Materials Project"]}, "unpaired_electrons": {"+1": 0, "0": 1, "-1": 0}, "capture_of_a_carrier": {"charge_before": 0, "captures": "electron", "zero_phonon_line_eV": 3.07, "relaxation_energy_eV": 0.91, "mean_phonon_energy_meV": 45, "huang_rhys_factor": 20.1, "classical_barrier_to_nonradiative_capture_eV": 1.29, "emission_peak_if_radiative_eV": 2.17, "emission_width_at_300_K_eV": 0.57}}, "structure": {"cell": {"a": 5.725, "b": 6.863, "c": 6.897, "alpha": 80.32, "beta": 79.11, "gamma": 80.56}, "sites": [["Bi", "2i", 0.2157, 0.2963, 0.2147], ["Zn", "2i", 0.2762, 0.9082, 0.5885], ["Zn", "2i", 0.2792, 0.3876, 0.6719], ["V", "2i", 0.2284, 0.8052, 0.1148], ["O", "2i", 0.009, 0.3131, 0.8941], ["O", "2i", 0.135, 0.6605, 0.6209], ["O", "2i", 0.1393, 0.9848, 0.279], ["O", "2i", 0.3373, 0.9058, 0.8823], ["O", "2i", 0.3581, 0.1904, 0.494], ["O", "2i", 0.4448, 0.6222, 0.1944]], "relaxed_in": "r²SCAN", "starting_structure": "a calculated one from the Materials Project"}, "ground_state": {"method": "r²SCAN", "program": "our DFT code", "energy_above_hull_meV_per_atom": 3, "magnetic_order": "none"}, "notes_on_the_results": {"notes": ["Charges from +3 to −1 were calculated, in a supercell of 80 atoms whose images lie 10.5 Å apart. There, at one mean-value k-point, away from Γ, VASP relaxed 16 defect structures with PBEsol, and then, with r²SCAN, the best at each charge that the defect held. A relaxation stops, often at its first step in the second functional, once it is predicted to gain under 4 meV more in the first or 8 meV in the second, and that gain is counted. One that runs out of steps may have up to 50 meV left. The size correction (after Kumagai and Oba) uses a static permittivity of 12.7 to 18.4 by axis. Of two sites it is on the one that is lowest at a charge of −1, by 0.05 eV in PBEsol. Its other charges were started only there, and on another site its levels may differ.", "Aligned by the mean electrostatic potential, HSE06's valence-band top lies 0.59 eV below r²SCAN's, and its conduction-band bottom 0.47 eV above r²SCAN's, whose gap is 2.99 eV with the supercell's settings. These values leave out spin–orbit coupling, which narrows the ground state's gap by 0.03 eV. Unless it is said below, a deep level stays put while those edges move, so its depth changes by that edge's shift.", "The level (+1/0) isn't settled, since if the localised hole comes out too deep, it comes out too near the valence band. The crossing (+1/−1) doesn't depend on that, and lies 0.58 eV above the valence-band top. At the level (0/−1) the hole is localised on a single O (one with 1 Bi, 1 Li and 1 Zn neighbours). Its energy is taken from the orbital that it empties, in the distorted cell with that orbital filled, since r²SCAN would spread it out, and moves with the valence-band top from r²SCAN to HSE06.", "At a charge of −1, it has 4 O at 1.93 to 2.03 Å, where Zn had 4 O at 1.92 to 2.03 Å. At a charge of +1, it has 4 O at 1.84 to 2.01 Å, where Zn had 4 O at 1.92 to 2.03 Å, and lies 0.5 Å off the site, and one O atom has moved 1.1 Å off its site, and two O have formed a bond of 1.48 Å. At a charge of 0 the defect has the localised hole. 82% of its orbital is on one O. The O's bond to Zn, of 1.93 Å, lengthens by 0.06 Å, its bond to Li, of 1.93 Å, lengthens by 0.13 Å, and its bond to Bi, of 2.07 Å, lengthens by 0.20 Å.", "These energies put the crystal 3 meV per atom above its competing phases of other formulas, which is within the functional's error, so it is taken as level with them, which narrows the chemical potentials' range or fixes them.", "At a charge of 0 the defect can capture an electron from the conduction-band bottom, which frees 3.07 eV. The atoms then move, by 3.8 amu^½ Å in mass-weighted distance, and give 0.91 eV to phonons, so the emission peaks at 2.17 eV. Of that relaxation, 0.28 eV is the correction for the cell's size, mostly for the ions' polarisation beyond it. The motion and its forces are only those within the cell. By the forces that set off that motion, the phonons' mean energy is 45 meV, and so the Huang–Rhys factor is 20. That makes the band 0.48 eV wide at half its height in the cold, and 0.57 eV at 300 K. The two states' parabolas cross 1.3 eV up, which is the classical barrier to capture without light. Any error in HSE06's gap passes into these energies. Stiff modes rule the phonons' mean energy, so the Huang–Rhys factor is a lower bound. The electron is taken from its band's edge, though by this method it first traps itself in this crystal, by 0.60 eV, which would lower the zero-phonon line by as much. In our tests in GaN, this method's emission peaks were 0.15 to 0.9 eV too low.", "By this method a hole also traps itself in the perfect crystal, by 0.45 eV, so no more than the rest of its depth binds it to the defect.", "These numbers aren't settled, and are only for information. Counted from the valence-band top, the runs put the level (+1/0) at 0.20 eV.", "O₂ is taken as no richer than at 1000 K and 1 bar, and all else is at 0 K. With the Fermi level less than 1.49 eV below the conduction-band bottom its energy is below zero, so it would form until it had pushed the Fermi level back.", "The remaining notes are on the crystal's structure and ground state.", "Without spin–orbit coupling, a wide gap in r²SCAN of an oxide of Bi is typically within about 10% of the measured edge of absorption."]}, "run_times": {"this_property": ["Our DFT code, r²SCAN single point (20 atoms, 36 k-points): 10 s on 4 vCPUs (Intel Xeon Platinum 8488C).", "Our DFT code, HSE06 single point with band energies (20 atoms, 30 k-points, bands at 5 k-points): 3.4 min on 16 vCPUs (Intel Xeon).", "Our DFT code, r²SCAN single point with band energies (20 atoms, 80 k-points, bands at 4 k-points): 7 s on 16 vCPUs (Intel Xeon).", "Our DFT code, r²SCAN DFPT Γ-point phonons, permittivity and Born charges with their ground state (20 atoms, 36 k-points, further k-points of its own for the field's response): 37 s on 16 vCPUs (AMD EPYC).", "pydefect, finite-size charge corrections, 21 runs: 2 to 4 s each on 4 vCPUs (Intel Xeon), summing to 54 s.", "Its runs, timed or not, include those on the perfect crystal, and any on an element, but not those behind its hull of competing phases."]}}